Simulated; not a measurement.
{"material": "CaGe on InAlP₂(110)", "family": "metallic compounds on III–V and II–VI semiconductors", "design": {"semiconductor": "InAlP2", "face": "(110)", "contact": "CaGe"}, "name": "CaGe on InAlP₂(110)", "semiconductor": "InAlP2", "semiconductor_face": "(110)", "contact": "CaGe", "contact_structure": "CrB type", "contact_space_group": "Cmcm", "spin": "none, so any magnetic order is left out", "terminating_element": null, "segregated_element": null, "method": "Periodic cells of alternating semiconductor and contact, each with two interfaces and its own orientation of the contact, which takes the strain. The learned potential PET-MAD chose each cell's endings and arrangement. Our DFT code then relaxed all but the semiconductor's middle in r²SCAN (PAW, 480 eV). A barrier joins r²SCAN's Fermi level to the bulk's HSE06 band edges through the electrostatic potential in that middle, with spin–orbit coupling in the valence edge. It and the interface energy are means of the cell's two interfaces. The interface energy is against the bulk semiconductor and the strained contact, whose strain energy is the learned potential's, at the chemical potentials given, which are in the middle of any range that is left free, and against the pure element for any added atoms. That with no reservoir has each cell at the potentials that favour it least, of those that the two crystals allow with the difference between the two mixed elements held as given. A relaxation has settled once its forces are under 0.12 eV/Å and the next step promises under 0.03 eV, or once they are under 0.35 eV/Å and two steps have gained under 0.03 eV.", "check_against_measurements": {"summary": "This method failed its comparison with measurements on such contacts. Against 47 published barriers of cleanly laid contacts on III–V crystals, nearly all pure metals and two on an antimony-covered face, it was 0.30 eV off (root mean square), and 0.19 eV too low on average. The difference between two contacts on one crystal was 0.22 eV off, which is worse than the 0.17 eV of predicting none, though the difference between two semiconductors under one metal did beat that. These compounds, the ordered alloys and interface energies are unchecked. So these values are this method's, and aren't known to be a real contact's.", "properties": {}}, "notes": ["every interface is clean and at 0 K; the search lets the outer 3 to 4 Å of each crystal mix, which for a reactive metal can take up most or all of the contact, as that may be only 11 Å thick", "the search is short and can miss the lowest arrangement, and the barriers have no image lowering or band bending", "the k-mesh is shifted to leave out the zone's centre, so states at a band's very edge aren't sampled; a negative barrier means that the Fermi level lies in the band, and its size is rough", "VASP supplied the band edges' small steps from the k-mesh to the true extrema, and the spin–orbit shift", "the two mixed elements' chemical potentials differ as the energies of formation of InP and AlP do, or as nearly as the contact allows", "InAlP₂ is an ordered crystal, which stands for the alloy with equal parts"], "caution": "Some of these results are doubtful; see the notes after them.", "electron_barrier_eV": 0.69, "hole_barrier_eV": 1.54, "hse06_band_gap_eV": 2.23, "interface_energy_J_per_m2": -0.09, "interface_energy_with_no_reservoir_J_per_m2": 0.54, "values_are": "means over the cells", "cells_without_a_result": 0, "barrier_standard_error_eV": 0.11, "barrier_standard_error_is": "from the difference between a cell's two interfaces", "chemical_potentials_against_the_elements_eV": {"In": -0.36, "Al": -1.1, "P": -0.36, "Ca": -0.76, "Ge": -0.76}, "cells": [{"contact_face": "(110)", "contact_strains_percent": [0.1, -2.8], "area_angstrom2": 45.7, "formula": "Al13Ca16Ge12In13P28", "electron_barrier_eV": 0.58, "hole_barrier_eV": 1.65, "interface_energy_J_per_m2": -0.24, "rough_electron_barriers_at_the_semiconductors_upper_and_lower_faces_from_the_field_in_its_middle_eV": [0.45, 0.72], "k_mesh": [4, 4, 1], "largest_force_eV_per_angstrom": 0.113, "relaxation_settled": true, "thickest_mixed_layer_angstrom": 0.0, "contact_atoms": 28, "contact_atoms_over_3.6_angstrom_from_the_semiconductors": 20, "structure_from_the_learned_potential": {"lattice_angstrom": [[4.012, 5.692, 0.0], [-4.012, 5.692, 0.0], [-0.023, -0.613, 41.708]], "species": ["Ge", "Ge", "Ge", "Ge", "Ca", "Ca", "Ca", "Ca", "P", "P", "In", "P", "P", "Al", "Al", "In", "In", "P", "P", "Al", "P", "Al", "P", "In", "In", "P", "P", "Al", "P", "Al", "P", "In", "In", "P", "P", "Al", "P", "Al", "P", "In", "In", "P", "P", "Al", "P", "Al", "P", "P", "P", "In", "In", "Al", "P", "P", "Al", "In", "In", "P", "P", "Al", "P", "P", "Ca", "Ca", "Ca", "Ca", "Ge", "Ge", "Ge", "Ge", "Ca", "Ca", "Ca", "Ca", "Ge", "Ge", "Ge", "Ge", "Ca", "Ca", "Ca", "Ca"], "cartesian_positions_angstrom": [[0.003, 8.672, -15.95], [0.014, 2.98, -15.952], [2.015, 7.232, -15.207], [-1.998, 7.236, -15.13], [2.015, 4.442, -14.207], [-1.996, 4.426, -14.158], [-0.139, 1.663, -12.756], [0.156, 7.356, -12.758], [0.117, 10.206, -12.047], [-0.099, 4.513, -12.049], [2.015, 3.538, -11.196], [2.014, 7.056, -10.275], [-1.997, 7.007, -10.038], [-0.047, 11.387, -9.967], [0.062, 5.695, -9.97], [2.01, 8.456, -8.134], [-2.002, 8.576, -7.945], [-0.029, 4.384, -8.011], [0.039, 10.075, -8.009], [-4.012, 5.692, -6.018], [-2.006, 6.986, -6.018], [0.0, 5.692, -6.018], [2.006, 6.986, -6.018], [2.006, 2.846, -4.012], [-2.006, 2.846, -4.012], [0.0, 10.09, -4.012], [0.0, 4.398, -4.012], [-4.012, 5.692, -2.006], [-2.006, 6.986, -2.006], [0.0, 5.692, -2.006], [2.006, 6.986, -2.006], [2.006, 2.846, 0.0], [-2.006, 2.846, 0.0], [0.0, 10.09, 0.0], [0.0, 4.398, 0.0], [-4.012, 5.692, 2.006], [-2.006, 6.986, 2.006], [0.0, 5.692, 2.006], [2.006, 6.986, 2.006], [2.006, 2.846, 4.012], [-2.006, 2.846, 4.012], [0.0, 10.09, 4.012], [0.0, 4.398, 4.012], [-4.012, 5.692, 6.018], [-2.006, 6.986, 6.018], [0.0, 5.692, 6.018], [2.006, 6.986, 6.018], [-0.004, 10.087, 8.028], [-0.004, 4.411, 8.066], [-2.017, 8.549, 7.992], [2.007, 8.549, 7.993], [-0.01, 11.402, 9.999], [-1.992, 6.976, 10.005], [1.975, 6.978, 10.008], [-0.008, 5.648, 10.121], [-2.102, 8.571, 11.92], [2.075, 8.575, 11.922], [-0.014, 10.147, 12.075], [-0.011, 4.509, 12.218], [-0.013, 0.745, 13.365], [-2.062, 7.294, 14.2], [2.037, 7.295, 14.2], [-1.875, 4.481, 14.814], [1.848, 4.48, 14.812], [-0.012, 7.5, 16.184], [-0.012, 1.808, 16.334], [-0.013, 10.37, 17.187], [-0.012, 4.707, 17.26], [2.012, 3.263, 18.032], [-2.038, 3.264, 18.035], [1.988, 6.12, 19.205], [-2.013, 6.121, 19.205], [-0.012, 3.505, 20.345], [-0.013, 9.194, 20.362], [-0.013, 0.708, 21.544], [-0.014, 6.398, 21.553], [-2.019, 4.917, 22.235], [1.992, 4.916, 22.231], [1.994, 7.811, 23.436], [-2.02, 7.817, 23.435], [-0.02, 5.198, 24.573], [-0.007, 10.889, 24.572]]}, "structure_relaxed_in_r2scan": {"lattice_angstrom": [[4.012, 5.692, 0.0], [-4.012, 5.692, 0.0], [-0.023, -0.544, 41.755]], "species": ["Ge", "Ge", "Ge", "Ge", "Ca", "Ca", "Ca", "Ca", "P", "P", "In", "P", "P", "Al", "Al", "In", "In", "P", "P", "Al", "P", "Al", "P", "In", "In", "P", "P", "Al", "P", "Al", "P", "In", "In", "P", "P", "Al", "P", "Al", "P", "In", "In", "P", "P", "Al", "P", "Al", "P", "P", "P", "In", "In", "Al", "P", "P", "Al", "In", "In", "P", "P", "Al", "P", "P", "Ca", "Ca", "Ca", "Ca", "Ge", "Ge", "Ge", "Ge", "Ca", "Ca", "Ca", "Ca", "Ge", "Ge", "Ge", "Ge", "Ca", "Ca", "Ca", "Ca"], "cartesian_positions_angstrom": [[0.003, 8.65, -15.942], [0.017, 2.958, -15.945], [2.016, 7.248, -15.222], [-1.996, 7.258, -15.164], [2.016, 4.46, -14.165], [-1.995, 4.43, -14.148], [-0.104, 1.696, -12.715], [0.124, 7.388, -12.717], [0.116, 10.24, -12.09], [-0.096, 4.547, -12.09], [2.016, 3.612, -11.114], [2.013, 7.048, -10.269], [-1.999, 6.98, -10.069], [-0.057, 11.357, -9.983], [0.072, 5.665, -9.983], [2.01, 8.457, -8.148], [-2.002, 8.555, -7.994], [-0.028, 4.381, -7.994], [0.037, 10.074, -7.994], [-4.012, 5.692, -6.018], [-2.006, 6.986, -6.018], [0.0, 5.692, -6.018], [2.006, 6.986, -6.018], [2.006, 2.846, -4.012], [-2.006, 2.846, -4.012], [0.0, 10.09, -4.012], [0.0, 4.398, -4.012], [-4.012, 5.692, -2.006], [-2.006, 6.986, -2.006], [0.0, 5.692, -2.006], [2.006, 6.986, -2.006], [2.006, 2.846, 0.0], [-2.006, 2.846, 0.0], [0.0, 10.09, 0.0], [0.0, 4.398, 0.0], [-4.012, 5.692, 2.006], [-2.006, 6.986, 2.006], [0.0, 5.692, 2.006], [2.006, 6.986, 2.006], [2.006, 2.846, 4.012], [-2.006, 2.846, 4.012], [0.0, 10.09, 4.012], [0.0, 4.398, 4.012], [-4.012, 5.692, 6.018], [-2.006, 6.986, 6.018], [0.0, 5.692, 6.018], [2.006, 6.986, 6.018], [-0.004, 10.098, 8.018], [-0.003, 4.406, 8.051], [-2.01, 8.545, 8.006], [2.002, 8.546, 8.005], [-0.007, 11.397, 10.02], [-1.988, 6.967, 9.998], [1.975, 6.967, 9.997], [-0.006, 5.631, 10.121], [-2.09, 8.541, 11.939], [2.072, 8.542, 11.938], [-0.009, 10.15, 12.06], [-0.008, 4.486, 12.201], [-0.011, 0.73, 13.385], [-2.063, 7.292, 14.211], [2.04, 7.292, 14.21], [-1.872, 4.479, 14.793], [1.848, 4.479, 14.793], [-0.011, 7.49, 16.168], [-0.012, 1.786, 16.321], [-0.012, 10.358, 17.22], [-0.012, 4.685, 17.26], [2.019, 3.274, 18.028], [-2.043, 3.274, 18.029], [1.983, 6.124, 19.216], [-2.008, 6.124, 19.212], [-0.012, 3.517, 20.334], [-0.013, 9.203, 20.357], [-0.011, 0.713, 21.571], [-0.015, 6.399, 21.58], [-2.022, 4.95, 22.245], [1.996, 4.952, 22.245], [1.992, 7.843, 23.478], [-2.018, 7.843, 23.467], [-0.014, 5.24, 24.596], [-0.012, 10.93, 24.597]]}}, {"contact_face": "(110)", "contact_strains_percent": [0.4, -3.0], "area_angstrom2": 68.5, "formula": "Al18Ca24Ge18In17P39", "electron_barrier_eV": 0.86, "hole_barrier_eV": 1.37, "interface_energy_J_per_m2": -0.1, "rough_electron_barriers_at_the_semiconductors_upper_and_lower_faces_from_the_field_in_its_middle_eV": [0.67, 1.05], "k_mesh": [4, 4, 1], "largest_force_eV_per_angstrom": 0.048, "relaxation_settled": true, "thickest_mixed_layer_angstrom": 2.4, "contact_atoms": 42, "contact_atoms_over_3.6_angstrom_from_the_semiconductors": 27, "structure_from_the_learned_potential": {"lattice_angstrom": [[4.012, 5.692, 0.0], [-8.024, 5.692, 0.0], [-1.682, 2.037, 40.344]], "species": ["Ge", "Ge", "Ge", "Ge", "Ge", "Ge", "Ca", "Ca", "P", "Ca", "Ca", "Ca", "In", "P", "P", "Ca", "P", "P", "P", "Al", "Al", "Al", "In", "In", "In", "P", "P", "P", "Al", "P", "Al", "P", "Al", "P", "In", "In", "In", "P", "P", "P", "Al", "P", "Al", "P", "Al", "P", "In", "In", "In", "P", "P", "P", "Al", "P", "Al", "P", "Al", "P", "In", "In", "In", "P", "P", "P", "Al", "P", "Al", "P", "Al", "P", "P", "P", "P", "In", "In", "In", "Al", "Al", "P", "P", "Al", "P", "P", "In", "Ca", "P", "Ca", "Ca", "P", "Ca", "Ca", "Ca", "Ge", "Ge", "Ge", "Ge", "Ge", "Ge", "Ca", "Ca", "Ca", "Ca", "Ca", "Ca", "Ge", "Ge", "Ge", "Ge", "Ge", "Ge", "Ca", "Ca", "Ca", "Ca", "Ca", "Ca"], "cartesian_positions_angstrom": [[-2.902, 10.85, -16.292], [-0.202, 3.048, -16.181], [-1.525, 6.973, -16.085], [-3.66, 8.429, -15.686], [-2.272, 4.514, -15.557], [3.198, 6.448, -15.302], [0.529, 5.387, -14.683], [-1.054, 9.515, -14.424], [-3.767, 8.673, -13.373], [-6.29, 7.457, -13.092], [-2.212, 6.344, -12.874], [-1.819, 2.84, -12.729], [2.998, 5.121, -12.455], [0.385, 4.558, -12.102], [-4.067, 4.5, -12.01], [-2.502, 9.537, -10.977], [-6.021, 7.04, -10.214], [1.9, 7.299, -10.119], [-1.971, 6.956, -10.06], [-4.004, 5.719, -9.99], [0.115, 5.727, -10.013], [-0.162, 0.403, -9.87], [-6.024, 8.494, -8.105], [-2.013, 2.925, -7.999], [-1.977, 8.49, -7.988], [-4.015, 10.098, -8.111], [0.042, 4.412, -8.012], [-4.05, 4.416, -7.989], [-4.012, 5.692, -6.018], [-2.006, 6.986, -6.018], [-8.024, 5.692, -6.018], [-6.018, 6.986, -6.018], [0.0, 5.692, -6.018], [2.006, 6.986, -6.018], [-2.006, 8.538, -4.012], [2.006, 2.846, -4.012], [-2.006, 2.846, -4.012], [-4.012, 4.398, -4.012], [-4.012, 10.09, -4.012], [0.0, 4.398, -4.012], [-4.012, 5.692, -2.006], [-2.006, 6.986, -2.006], [-8.024, 5.692, -2.006], [-6.018, 6.986, -2.006], [0.0, 5.692, -2.006], [2.006, 6.986, -2.006], [-2.006, 8.538, 0.0], [2.006, 2.846, 0.0], [-2.006, 2.846, 0.0], [-4.012, 4.398, 0.0], [-4.012, 10.09, 0.0], [0.0, 4.398, 0.0], [-4.012, 5.692, 2.006], [-2.006, 6.986, 2.006], [-8.024, 5.692, 2.006], [-6.018, 6.986, 2.006], [0.0, 5.692, 2.006], [2.006, 6.986, 2.006], [-2.006, 8.538, 4.012], [2.006, 2.846, 4.012], [-2.006, 2.846, 4.012], [-4.012, 4.398, 4.012], [-4.012, 10.09, 4.012], [0.0, 4.398, 4.012], [-4.012, 5.692, 6.018], [-2.006, 6.986, 6.018], [-8.024, 5.692, 6.018], [-6.018, 6.986, 6.018], [0.0, 5.692, 6.018], [2.006, 6.986, 6.018], [0.011, 4.276, 7.975], [-4.02, 4.433, 8.005], [-4.032, 10.108, 8.055], [-2.019, 8.607, 7.978], [-2.063, 2.823, 8.04], [-5.95, 8.438, 8.135], [-0.15, 6.024, 9.476], [-3.989, 5.78, 9.978], [1.964, 6.841, 10.025], [-2.045, 7.15, 10.028], [-3.93, 11.282, 10.166], [-6.049, 7.085, 10.314], [-3.672, 4.608, 11.95], [-1.922, 2.703, 12.058], [1.351, 3.825, 12.108], [-3.939, 10.144, 12.286], [-1.419, 8.229, 12.548], [-5.757, 5.985, 13.109], [0.399, 6.202, 13.368], [-2.183, 4.938, 14.307], [-0.993, 1.0, 14.416], [-3.835, 8.966, 14.751], [-6.427, 7.888, 15.564], [-5.043, 4.094, 15.637], [0.322, 5.997, 15.72], [-1.792, 7.396, 16.28], [-0.407, 3.567, 16.334], [-7.051, 5.539, 16.425], [2.311, 4.561, 17.596], [-3.033, 2.707, 17.522], [-4.362, 6.442, 17.53], [-2.169, 9.366, 18.684], [0.501, 1.807, 18.682], [-0.854, 5.585, 18.675], [-4.776, 8.442, 19.935], [1.871, 6.556, 19.879], [-3.469, 4.658, 19.921], [-5.529, 6.059, 20.564], [1.178, 4.165, 20.567], [-0.191, 7.948, 20.585], [-4.124, 10.847, 21.783], [-1.454, 3.226, 21.727], [-2.807, 7.01, 21.847], [-4.612, 4.25, 22.952], [-5.956, 8.044, 22.948], [0.712, 6.111, 22.888]]}, "structure_relaxed_in_r2scan": {"lattice_angstrom": [[4.012, 5.692, 0.0], [-8.024, 5.692, 0.0], [-1.678, 2.049, 40.382]], "species": ["Ge", "Ge", "Ge", "Ge", "Ge", "Ge", "Ca", "Ca", "P", "Ca", "Ca", "Ca", "In", "P", "P", "Ca", "P", "P", "P", "Al", "Al", "Al", "In", "In", "In", "P", "P", "P", "Al", "P", "Al", "P", "Al", "P", "In", "In", "In", "P", "P", "P", "Al", "P", "Al", "P", "Al", "P", "In", "In", "In", "P", "P", "P", "Al", "P", "Al", "P", "Al", "P", "In", "In", "In", "P", "P", "P", "Al", "P", "Al", "P", "Al", "P", "P", "P", "P", "In", "In", "In", "Al", "Al", "P", "P", "Al", "P", "P", "In", "Ca", "P", "Ca", "Ca", "P", "Ca", "Ca", "Ca", "Ge", "Ge", "Ge", "Ge", "Ge", "Ge", "Ca", "Ca", "Ca", "Ca", "Ca", "Ca", "Ge", "Ge", "Ge", "Ge", "Ge", "Ge", "Ca", "Ca", "Ca", "Ca", "Ca", "Ca"], "cartesian_positions_angstrom": [[-2.888, 10.86, -16.312], [-0.196, 3.049, -16.203], [-1.527, 6.977, -16.094], [-3.653, 8.43, -15.707], [-2.263, 4.518, -15.564], [3.179, 6.447, -15.4], [0.547, 5.389, -14.678], [-1.057, 9.532, -14.437], [-3.78, 8.682, -13.383], [-6.295, 7.472, -13.022], [-2.219, 6.348, -12.889], [-1.839, 2.853, -12.721], [3.019, 5.174, -12.468], [0.409, 4.549, -12.088], [-4.08, 4.514, -12.016], [-2.49, 9.53, -10.972], [-6.037, 7.006, -10.18], [1.894, 7.293, -10.112], [-1.977, 6.945, -10.058], [-4.007, 5.709, -9.986], [0.109, 5.725, -10.015], [-0.182, 0.363, -9.878], [-6.03, 8.494, -8.104], [-2.016, 2.922, -8.0], [-1.983, 8.489, -7.988], [-4.021, 10.092, -8.088], [0.035, 4.414, -8.009], [-4.048, 4.415, -7.983], [-4.012, 5.692, -6.018], [-2.006, 6.986, -6.018], [-8.024, 5.692, -6.018], [-6.018, 6.986, -6.018], [0.0, 5.692, -6.018], [2.006, 6.986, -6.018], [-2.006, 8.538, -4.012], [2.006, 2.846, -4.012], [-2.006, 2.846, -4.012], [-4.012, 4.398, -4.012], [-4.012, 10.09, -4.012], [0.0, 4.398, -4.012], [-4.012, 5.692, -2.006], [-2.006, 6.986, -2.006], [-8.024, 5.692, -2.006], [-6.018, 6.986, -2.006], [0.0, 5.692, -2.006], [2.006, 6.986, -2.006], [-2.006, 8.538, 0.0], [2.006, 2.846, 0.0], [-2.006, 2.846, 0.0], [-4.012, 4.398, 0.0], [-4.012, 10.09, 0.0], [0.0, 4.398, 0.0], [-4.012, 5.692, 2.006], [-2.006, 6.986, 2.006], [-8.024, 5.692, 2.006], [-6.018, 6.986, 2.006], [0.0, 5.692, 2.006], [2.006, 6.986, 2.006], [-2.006, 8.538, 4.012], [2.006, 2.846, 4.012], [-2.006, 2.846, 4.012], [-4.012, 4.398, 4.012], [-4.012, 10.09, 4.012], [0.0, 4.398, 4.012], [-4.012, 5.692, 6.018], [-2.006, 6.986, 6.018], [-8.024, 5.692, 6.018], [-6.018, 6.986, 6.018], [0.0, 5.692, 6.018], [2.006, 6.986, 6.018], [0.011, 4.288, 7.978], [-4.018, 4.43, 8.001], [-4.027, 10.11, 8.062], [-2.017, 8.598, 7.988], [-2.059, 2.828, 8.035], [-5.952, 8.441, 8.136], [-0.133, 6.028, 9.505], [-3.99, 5.768, 9.979], [1.988, 6.842, 10.01], [-2.043, 7.137, 10.035], [-3.917, 11.28, 10.177], [-6.039, 7.073, 10.306], [-3.674, 4.578, 11.931], [-1.952, 2.662, 12.06], [1.358, 3.754, 12.137], [-3.938, 10.155, 12.294], [-1.46, 8.234, 12.55], [-5.726, 5.968, 13.147], [0.412, 6.2, 13.307], [-2.188, 4.933, 14.285], [-0.984, 1.007, 14.402], [-3.857, 8.985, 14.768], [-6.428, 7.892, 15.568], [-5.044, 4.103, 15.625], [0.324, 6.003, 15.683], [-1.79, 7.391, 16.236], [-0.403, 3.585, 16.319], [-7.056, 5.553, 16.426], [2.301, 4.58, 17.595], [-3.027, 2.705, 17.502], [-4.357, 6.448, 17.534], [-2.18, 9.377, 18.67], [0.495, 1.827, 18.689], [-0.867, 5.587, 18.682], [-4.768, 8.451, 19.957], [1.869, 6.581, 19.877], [-3.463, 4.656, 19.939], [-5.525, 6.068, 20.559], [1.186, 4.173, 20.566], [-0.205, 7.956, 20.554], [-4.116, 10.866, 21.801], [-1.441, 3.231, 21.728], [-2.795, 7.012, 21.869], [-4.609, 4.254, 22.961], [-5.954, 8.063, 22.956], [0.725, 6.129, 22.902]]}}, {"contact_face": "(021)", "contact_strains_percent": [1.9, -2.4], "area_angstrom2": 91.3, "formula": "Al24Ca31Ge24In25P51", "electron_barrier_eV": 0.63, "hole_barrier_eV": 1.6, "interface_energy_J_per_m2": 0.09, "rough_electron_barriers_at_the_semiconductors_upper_and_lower_faces_from_the_field_in_its_middle_eV": [0.85, 0.41], "k_mesh": [4, 2, 1], "largest_force_eV_per_angstrom": 0.053, "relaxation_settled": true, "thickest_mixed_layer_angstrom": 2.4, "contact_atoms": 55, "contact_atoms_over_3.6_angstrom_from_the_semiconductors": 37, "structure_from_the_learned_potential": {"lattice_angstrom": [[4.012, 5.692, 0.0], [-12.035, 5.692, 0.0], [-1.429, 2.874, 40.428]], "species": ["Ca", "Ca", "Ca", "Ge", "Ge", "Ge", "Ge", "Ge", "Ge", "Ca", "Ca", "Ca", "Ca", "Ca", "P", "Ca", "In", "P", "In", "P", "P", "In", "Ca", "P", "P", "P", "Al", "P", "Al", "Al", "Al", "In", "In", "In", "In", "P", "P", "P", "P", "Al", "P", "Al", "P", "Al", "P", "Al", "P", "In", "In", "In", "In", "P", "P", "P", "P", "Al", "P", "Al", "P", "Al", "P", "Al", "P", "In", "In", "In", "In", "P", "P", "P", "P", "Al", "P", "Al", "P", "Al", "P", "Al", "P", "In", "In", "In", "In", "P", "P", "P", "P", "Al", "P", "Al", "P", "Al", "P", "Al", "P", "P", "P", "P", "P", "In", "In", "In", "In", "Al", "Al", "Al", "P", "P", "Al", "P", "P", "In", "P", "In", "P", "P", "Ca", "Ca", "Ca", "Ca", "Ca", "Ca", "Ge", "Ge", "Ge", "Ge", "Ge", "Ge", "Ca", "Ca", "Ca", "Ca", "Ca", "Ca", "Ge", "Ge", "Ge", "Ge", "Ge", "Ge", "Ca", "Ca", "Ca", "Ca", "Ca", "Ca", "Ge", "Ge", "Ge", "Ge", "Ge", "Ge", "Ca", "Ca", "Ca"], "cartesian_positions_angstrom": [[1.346, 4.919, -17.453], [-7.993, 6.775, -17.425], [-5.309, 2.945, -17.401], [1.308, 2.015, -16.32], [-3.975, 9.63, -16.106], [-1.272, 5.783, -16.151], [-0.733, 0.625, -15.663], [-3.483, 4.534, -15.62], [-5.953, 8.207, -15.313], [-8.689, 9.162, -14.645], [-0.695, 3.413, -14.4], [-6.078, 5.39, -14.316], [-2.712, 7.459, -14.068], [-10.182, 5.698, -13.977], [-3.976, 3.196, -13.641], [1.617, 6.369, -13.077], [-6.019, 8.496, -12.37], [-8.063, 4.515, -12.308], [1.742, 2.698, -12.18], [-8.137, 10.084, -12.035], [-0.178, 4.566, -11.924], [-2.577, 3.822, -11.485], [-5.638, 3.927, -11.174], [-5.919, 6.87, -10.277], [-2.013, 1.437, -10.197], [-1.902, 7.155, -10.096], [-8.114, 5.685, -10.191], [-10.073, 7.004, -10.045], [-8.047, 11.373, -10.058], [0.026, 5.795, -9.923], [-3.716, 5.773, -9.836], [-6.011, 8.476, -8.127], [-10.017, 8.535, -8.023], [-1.962, 2.835, -8.021], [-2.031, 8.552, -7.969], [-8.039, 4.425, -8.108], [-8.017, 10.079, -8.046], [0.026, 4.407, -8.0], [-3.994, 4.386, -7.946], [-8.024, 5.692, -6.018], [-6.018, 6.986, -6.018], [-4.012, 5.692, -6.018], [-2.006, 6.986, -6.018], [-12.035, 5.692, -6.018], [-10.03, 6.986, -6.018], [0.0, 5.692, -6.018], [-2.006, 1.294, -6.018], [-6.018, 8.538, -4.012], [-6.018, 2.846, -4.012], [2.006, 2.846, -4.012], [-2.006, 2.846, -4.012], [-8.024, 4.398, -4.012], [-4.012, 4.398, -4.012], [-8.024, 10.09, -4.012], [0.0, 4.398, -4.012], [-8.024, 5.692, -2.006], [-6.018, 6.986, -2.006], [-4.012, 5.692, -2.006], [-2.006, 6.986, -2.006], [-12.035, 5.692, -2.006], [-10.03, 6.986, -2.006], [0.0, 5.692, -2.006], [-2.006, 1.294, -2.006], [-6.018, 8.538, 0.0], [-6.018, 2.846, 0.0], [2.006, 2.846, 0.0], [-2.006, 2.846, 0.0], [-8.024, 4.398, 0.0], [-4.012, 4.398, 0.0], [-8.024, 10.09, 0.0], [0.0, 4.398, 0.0], [-8.024, 5.692, 2.006], [-6.018, 6.986, 2.006], [-4.012, 5.692, 2.006], [-2.006, 6.986, 2.006], [-12.035, 5.692, 2.006], [-10.03, 6.986, 2.006], [0.0, 5.692, 2.006], [-2.006, 1.294, 2.006], [-6.018, 8.538, 4.012], [-6.018, 2.846, 4.012], [2.006, 2.846, 4.012], [-2.006, 2.846, 4.012], [-8.024, 4.398, 4.012], [-4.012, 4.398, 4.012], [-8.024, 10.09, 4.012], [0.0, 4.398, 4.012], [-8.024, 5.692, 6.018], [-6.018, 6.986, 6.018], [-4.012, 5.692, 6.018], [-2.006, 6.986, 6.018], [-12.035, 5.692, 6.018], [-10.03, 6.986, 6.018], [0.0, 5.692, 6.018], [-2.006, 1.294, 6.018], [-0.0, 4.236, 7.887], [-4.018, 4.364, 7.919], [-8.023, 10.071, 7.985], [-8.019, 4.452, 8.136], [-2.026, 8.549, 8.021], [-9.978, 8.473, 8.038], [-2.063, 2.771, 8.108], [-5.998, 8.517, 8.15], [-4.078, 5.689, 9.822], [0.098, 5.404, 9.89], [-8.126, 11.37, 9.962], [-1.916, 6.858, 9.929], [-10.071, 6.962, 10.141], [-7.891, 5.749, 10.196], [-2.133, 1.315, 10.202], [-5.92, 7.129, 10.314], [1.377, 3.359, 11.565], [-3.546, 4.515, 11.707], [-0.369, 7.836, 11.711], [-8.304, 10.063, 11.836], [-7.897, 4.556, 12.295], [-3.669, 7.417, 12.52], [-7.398, 7.772, 12.962], [-10.415, 5.879, 13.036], [-1.265, 4.112, 13.163], [1.86, 5.972, 13.202], [-5.334, 4.347, 13.694], [1.547, 3.108, 14.372], [-0.978, 7.055, 14.406], [-7.907, 5.228, 14.636], [-3.071, 5.599, 15.202], [-0.456, 1.774, 15.169], [-5.763, 9.346, 15.21], [-8.487, 10.267, 16.312], [-3.108, 2.726, 16.384], [-5.822, 6.564, 16.451], [-9.723, 6.686, 16.485], [-0.252, 4.738, 16.434], [-3.001, 8.502, 16.453], [-5.682, 9.474, 17.771], [-0.333, 1.879, 17.733], [-2.96, 5.713, 17.771], [-7.71, 8.034, 18.425], [1.686, 6.131, 18.383], [-5.02, 4.25, 18.349], [-7.727, 5.18, 19.658], [1.645, 3.271, 19.64], [-1.013, 7.089, 19.63], [-7.549, 10.982, 19.752], [-2.194, 3.41, 19.735], [-4.885, 7.198, 19.771], [-7.576, 8.116, 21.025], [1.806, 6.226, 20.962], [-4.93, 4.321, 20.946], [-9.6, 6.678, 21.715], [-0.208, 4.808, 21.574], [-2.941, 8.585, 21.674], [-5.623, 9.573, 22.986], [-0.23, 1.976, 22.93], [-2.95, 5.71, 22.821]]}, "structure_relaxed_in_r2scan": {"lattice_angstrom": [[4.012, 5.692, 0.0], [-12.035, 5.692, 0.0], [-1.438, 2.842, 40.425]], "species": ["Ca", "Ca", "Ca", "Ge", "Ge", "Ge", "Ge", "Ge", "Ge", "Ca", "Ca", "Ca", "Ca", "Ca", "P", "Ca", "In", "P", "In", "P", "P", "In", "Ca", "P", "P", "P", "Al", "P", "Al", "Al", "Al", "In", "In", "In", "In", "P", "P", "P", "P", "Al", "P", "Al", "P", "Al", "P", "Al", "P", "In", "In", "In", "In", "P", "P", "P", "P", "Al", "P", "Al", "P", "Al", "P", "Al", "P", "In", "In", "In", "In", "P", "P", "P", "P", "Al", "P", "Al", "P", "Al", "P", "Al", "P", "In", "In", "In", "In", "P", "P", "P", "P", "Al", "P", "Al", "P", "Al", "P", "Al", "P", "P", "P", "P", "P", "In", "In", "In", "In", "Al", "Al", "Al", "P", "P", "Al", "P", "P", "In", "P", "In", "P", "P", "Ca", "Ca", "Ca", "Ca", "Ca", "Ca", "Ge", "Ge", "Ge", "Ge", "Ge", "Ge", "Ca", "Ca", "Ca", "Ca", "Ca", "Ca", "Ge", "Ge", "Ge", "Ge", "Ge", "Ge", "Ca", "Ca", "Ca", "Ca", "Ca", "Ca", "Ge", "Ge", "Ge", "Ge", "Ge", "Ge", "Ca", "Ca", "Ca"], "cartesian_positions_angstrom": [[1.336, 4.929, -17.475], [-8.004, 6.784, -17.434], [-5.32, 2.958, -17.42], [1.288, 2.039, -16.315], [-3.995, 9.655, -16.131], [-1.288, 5.823, -16.18], [-0.743, 0.625, -15.659], [-3.473, 4.498, -15.63], [-5.986, 8.214, -15.332], [-8.702, 9.149, -14.652], [-0.742, 3.426, -14.424], [-6.067, 5.383, -14.365], [-2.735, 7.453, -14.098], [-10.18, 5.68, -14.016], [-3.964, 3.186, -13.617], [1.636, 6.367, -13.062], [-5.985, 8.463, -12.407], [-8.065, 4.545, -12.315], [1.74, 2.676, -12.161], [-8.121, 10.054, -12.034], [-0.168, 4.533, -11.928], [-2.578, 3.844, -11.462], [-5.649, 3.923, -11.195], [-5.914, 6.878, -10.248], [-2.002, 1.421, -10.189], [-1.892, 7.144, -10.098], [-8.108, 5.69, -10.19], [-10.077, 6.99, -10.027], [-8.044, 11.349, -10.065], [0.035, 5.782, -9.941], [-3.731, 5.797, -9.811], [-6.01, 8.471, -8.133], [-10.015, 8.532, -8.03], [-1.972, 2.83, -8.034], [-2.035, 8.552, -7.977], [-8.041, 4.425, -8.103], [-8.014, 10.077, -8.036], [0.023, 4.405, -8.003], [-3.996, 4.385, -7.94], [-8.024, 5.692, -6.018], [-6.018, 6.986, -6.018], [-4.012, 5.692, -6.018], [-2.006, 6.986, -6.018], [-12.035, 5.692, -6.018], [-10.03, 6.986, -6.018], [0.0, 5.692, -6.018], [-2.006, 1.294, -6.018], [-6.018, 8.538, -4.012], [-6.018, 2.846, -4.012], [2.006, 2.846, -4.012], [-2.006, 2.846, -4.012], [-8.024, 4.398, -4.012], [-4.012, 4.398, -4.012], [-8.024, 10.09, -4.012], [0.0, 4.398, -4.012], [-8.024, 5.692, -2.006], [-6.018, 6.986, -2.006], [-4.012, 5.692, -2.006], [-2.006, 6.986, -2.006], [-12.035, 5.692, -2.006], [-10.03, 6.986, -2.006], [0.0, 5.692, -2.006], [-2.006, 1.294, -2.006], [-6.018, 8.538, 0.0], [-6.018, 2.846, 0.0], [2.006, 2.846, 0.0], [-2.006, 2.846, 0.0], [-8.024, 4.398, 0.0], [-4.012, 4.398, 0.0], [-8.024, 10.09, 0.0], [0.0, 4.398, 0.0], [-8.024, 5.692, 2.006], [-6.018, 6.986, 2.006], [-4.012, 5.692, 2.006], [-2.006, 6.986, 2.006], [-12.035, 5.692, 2.006], [-10.03, 6.986, 2.006], [0.0, 5.692, 2.006], [-2.006, 1.294, 2.006], [-6.018, 8.538, 4.012], [-6.018, 2.846, 4.012], [2.006, 2.846, 4.012], [-2.006, 2.846, 4.012], [-8.024, 4.398, 4.012], [-4.012, 4.398, 4.012], [-8.024, 10.09, 4.012], [0.0, 4.398, 4.012], [-8.024, 5.692, 6.018], [-6.018, 6.986, 6.018], [-4.012, 5.692, 6.018], [-2.006, 6.986, 6.018], [-12.035, 5.692, 6.018], [-10.03, 6.986, 6.018], [0.0, 5.692, 6.018], [-2.006, 1.294, 6.018], [0.003, 4.252, 7.889], [-4.006, 4.366, 7.921], [-8.01, 10.071, 7.981], [-8.02, 4.463, 8.12], [-2.024, 8.559, 8.033], [-9.978, 8.478, 8.042], [-2.049, 2.774, 8.108], [-5.987, 8.518, 8.155], [-4.067, 5.688, 9.837], [0.09, 5.454, 9.882], [-8.103, 11.377, 9.957], [-1.921, 6.892, 9.949], [-10.06, 6.976, 10.136], [-7.881, 5.756, 10.186], [-2.102, 1.304, 10.181], [-5.917, 7.128, 10.305], [1.381, 3.385, 11.547], [-3.528, 4.523, 11.716], [-0.348, 7.82, 11.76], [-8.313, 10.085, 11.84], [-7.87, 4.574, 12.279], [-3.677, 7.44, 12.55], [-7.424, 7.775, 12.973], [-10.413, 5.873, 13.046], [-1.266, 4.098, 13.183], [1.847, 5.984, 13.24], [-5.307, 4.352, 13.711], [1.546, 3.104, 14.342], [-1.005, 7.048, 14.404], [-7.884, 5.208, 14.636], [-3.069, 5.579, 15.246], [-0.436, 1.76, 15.177], [-5.772, 9.333, 15.2], [-8.487, 10.257, 16.322], [-3.115, 2.716, 16.404], [-5.808, 6.539, 16.461], [-9.72, 6.684, 16.474], [-0.27, 4.741, 16.437], [-3.001, 8.49, 16.444], [-5.7, 9.475, 17.756], [-0.341, 1.889, 17.732], [-2.981, 5.705, 17.792], [-7.705, 8.019, 18.406], [1.703, 6.11, 18.374], [-5.015, 4.243, 18.355], [-7.724, 5.16, 19.647], [1.651, 3.259, 19.638], [-1.01, 7.073, 19.623], [-7.555, 10.975, 19.763], [-2.209, 3.397, 19.735], [-4.898, 7.184, 19.78], [-7.592, 8.118, 21.016], [1.788, 6.22, 20.958], [-4.958, 4.293, 20.945], [-9.596, 6.672, 21.707], [-0.217, 4.786, 21.577], [-2.94, 8.553, 21.67], [-5.629, 9.542, 22.993], [-0.249, 1.952, 22.905], [-2.976, 5.688, 22.799]]}}], "notes_on_the_results": {"notes": ["in cells 1 and 2 the two interfaces together are rich in the semiconductor's anions, as the search could choose among a face's endings and add atoms; a real contact with fewer to draw on could have another barrier", "in 2 of its 3 cells the two crystals have mixed, so the interface isn't abrupt: the barrier there is that of the mixed layer found, and not of the contact's own crystal and face, and the interface energy includes the heat of that reaction, as far as this thin cell and short search let it go", "the search could add or remove atoms at the chemical potentials given, as if from a reservoir, and the interface energy includes what that gained; had the two crystals been their only source, with pure elements left over or the alloy's proportions shifted, the same cells would give 0.54 J/m², or less if those elements reacted in turn"]}, "run_times": ["structure search with the learned potential PET-MAD, 6 runs (82 to 155 atoms): 259 to 540 s each on 16 vCPUs (AMD EPYC, Intel Xeon).", "r²SCAN relaxation in our DFT code, 3 runs (82 to 155 atoms): 90 to 152 s each on 16 vCPUs (AMD EPYC).", "r²SCAN single point in our DFT code (82 atoms): 241 s on 16 vCPUs (AMD EPYC).", "r²SCAN single point in our DFT code, 2 runs (116 to 155 atoms): 118 to 452 s each on 16 vCPUs (AMD EPYC, Intel Xeon)."]}